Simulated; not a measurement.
{"formula": "YScAu", "space_group": "P-62m", "property": "Bader charges", "method": {"name": "r²SCAN, with Bader's analysis of the density", "program": "our DFT code", "known_error": "In our tests on over 100 crystals, our DFT code's and VASP's mean charges of an element differed by 0.01 e in the median, and by about 0.3 e at most, in perchlorates, where our DFT code's match a calculation with all the electrons."}, "notes": ["Sites are numbered by element in the order of the structure's list, and are given only where an element's atoms differ by 0.05 e or more.", "A Bader charge is not an oxidation state: in a salt it's usually smaller, and in an alloy it also counts how the atoms share the space.", "Our own script averages the atoms' charges, and gives any maximum of the density on a bond between two like atoms of a non-metal or metalloid to those atoms.", "Electrons between the atoms, as in an electride, count as an atom's unless the density has a maximum there.", "The values leave out spin–orbit coupling."], "caution": "The crystal's structure or ground state is in some doubt; see the notes after the results.", "structure": {"cell": {"a": 7.199, "c": 4.786}, "sites": [["Y", "3f", 0.4089, 0, 0], ["Sc", "3g", 0.7428, 0, 0.5], ["Au", "1a", 0, 0, 0], ["Au", "2d", "1/3", "2/3", 0.5]], "relaxed_in": "r²SCAN", "starting_structure": "a calculated one from the Alexandria database"}, "values": {"mean_charges_e": {"Y": 1.59, "Sc": 1.38, "Au": -2.97}, "charges_of_unlike_sites_e": {"Au1": -3.37, "Au2": -2.77}, "mean_basin_volumes_Å3": {"Y": 17.7, "Sc": 13.5, "Au": 40.4}}, "ground_state": {"method": "r²SCAN", "program": "our DFT code", "energy_above_hull_meV_per_atom": 23, "magnetic_order": "none"}, "notes_on_the_results": {"notes": ["The remaining notes are on the crystal's structure and ground state.", "The crystal lies 23 meV per atom above another structure of this formula, one built by analogy with a form of CeAuZn, in space group Pnma."]}, "run_times": {"this_property": ["Our DFT code, r²SCAN single point with Bader charges (9 atoms, 539 k-points): 32 s on 4 vCPUs (AMD EPYC)."]}}